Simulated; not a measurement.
{"material": "ZrO2 with La on 3.12% of the cation sites, Sc on 3.12% of the cation sites and compensating vacancies on 1.56% of the O sites, stress-free", "series": ["ZrO2 with 1 La on cation sites, 1 X on cation sites and 1 anion vacancy, in a cell of 32 formula units, stress-free: the element X changes", "Fluorite oxides with 1 La on cation sites, 1 Sc on cation sites and 1 anion vacancy, in a cell of 32 formula units, stress-free: the host changes", "ZrO2 with 1 X on cation sites, 1 Sc on cation sites and 1 anion vacancy, in a cell of 32 formula units, stress-free: the element X changes", "ZrO2 with n La on cation sites, n Sc on cation sites and n anion vacancies, in a cell of 32 formula units, stress-free: the number n changes"], "method": "Plane-wave PAW DFT in our DFT code, with static nuclei, in a neutral periodic cell of 32 formula units, Zr30LaScO63. Structures were searched with the learned potential PET-MAD, which also proposed the steps, and relaxed on r²SCAN+rVV10's forces at the k-point (¼, ¼, ¼). Values in r²SCAN, PBEsol and LDA are each relaxed again in that functional, on its own lattice, and HSE06's are single points on the r²SCAN+rVV10 structures. Energies, gaps and charges are taken on four k-points that include Γ, after a search for lower electronic states, which also tries spin in the main method, and in the others if the gap is narrow. A gap is between the last filled and the first empty level there, a defect's included. The smooth cutoff is centred at 570 eV, or 510 eV in HSE06. The cell's edges are free and its angles held, but for the monoclinic phase's own. The polar phase's long axis is a, its polar and spacer layers alternate along b, and its polar axis is c. Space groups are those of the pure oxides. Each phase was tested for a plateau by relaxing its atoms further, towards 0.001 eV/Å, and then its cell if they moved, and any fall of over 0.5 meV per formula unit was kept. The cations are in one fixed quasi-random arrangement. Coordinations are Hoppe's effective ones, with their weighted bond lengths. PET-MAD tried each compensating vacancy or guest anion on each site in turn, separately in each stress-free phase. The search for the tetragonal phase leans against forms in which Hf and Zr lose their eighth bond, and of two searches for a sevenfold phase, one that keeps it whole is preferred to one that half collapses. Two cells' levels are lined up by the mean electrostatic potential at their O atoms. There is no vibrational, surface or interface energy.", "known_errors": ["The checks against measurements give mean differences, for r²SCAN+rVV10 unless another method is named. Our marks were set beforehand. A value's is in brackets, and changes between compositions or stresses have to be within 50% of their size, with 80% going the right way.", "The polar phase's lattice constants, against measured ones of HfO2 with Ce, Y or Zr and of ZrO2: 0.6% off on 16 values (mark 1%). This met our marks.", "The HSE06 gap, against a film of Hf0.5Zr0.5O2: 6% too high on 1 value (mark 10%). This met our marks.", "The tetragonal phase's energy over the monoclinic's at 0 K, against the heats of that change in hot HfO2 and ZrO2: 28% too high on 2 values (mark 30%); the change is 98% off. This missed our marks.", "Whether the dopants with which one lab found a high remanent polarisation (Y, La, Sr, Ba, Nd, Sm and Er) favour polar over monoclinic HfO2, at 6.25%, more than those with a low one (Al, Ga, In, Mg, Co and Ni): 42 of 42 pairs go the right way. This met our marks. The order within either group wasn't tested.", "Which way HfO2's phases move with more Y, Sr, Ba, Mg or Ce, against experiment: 5 of 6 go the right way. This met our marks. The wrong one is Mg's.", "Other dopants weren't checked, nor the effects of vacancies or strain.", "VASP's r²SCAN+rVV10 differs by 6% on 23 energies (of 36 meV per formula unit on average).", "In undoped crystals, on 33 energies (of 47 meV per formula unit on average), the differences from the RPA are 6% for r²SCAN+rVV10, 33% for r²SCAN, 13% for PBEsol, 35% for LDA and 50% for HSE06.", "A doped cell's stress-free phases are searched twice, the second time harder. So a lower form may remain.", "Another quasi-random arrangement of the dopants changed 84 energies between phases by 24% on average, and 28 meV per formula unit at most."], "energy_over_the_polar_phase_meV_per_formula_unit": {"monoclinic (P2₁/c)": {"r²SCAN+rVV10": -21.1, "r²SCAN": -37.0, "PBEsol": -38.4, "LDA": -24.9, "HSE06": -48.9, "methods_agree_on_the_sign": "yes"}, "antipolar orthorhombic (Pbca)": {"r²SCAN+rVV10": -12.7, "r²SCAN": -9.4, "PBEsol": -10.1, "LDA": -11.8, "HSE06": -7.1, "methods_agree_on_the_sign": "yes"}, "tetragonal (P4₂/nmc)": {"r²SCAN+rVV10": 7.3, "r²SCAN": 9.9, "PBEsol": 4.8, "LDA": -11.1, "HSE06": 9.2, "methods_agree_on_the_sign": "no"}}, "lowest_of_these": {"r²SCAN+rVV10": "monoclinic", "r²SCAN": "monoclinic", "PBEsol": "monoclinic", "LDA": "monoclinic", "HSE06": "monoclinic"}, "r²SCAN+rVV10_over_the_polar_phase_in_two_other_quasi_random_arrangements_searched_once_meV_per_formula_unit": [{"monoclinic": -19.2, "antipolar": -11.5, "tetragonal": 6.6}, {"monoclinic": -20.6, "antipolar": -12.3, "tetragonal": 6.4}], "changes": {"from": "ZrO2, stress-free", "the monoclinic (P2₁/c) phase's energy over the polar phase's, in meV per formula unit": {"r²SCAN+rVV10": 13.1, "r²SCAN": 13.4, "PBEsol": 14.3, "LDA": 14.6, "HSE06": 13.8, "methods_agree_on_the_sign": "yes"}, "the antipolar orthorhombic (Pbca) phase's energy over the polar phase's, in meV per formula unit": {"r²SCAN+rVV10": 1.1, "r²SCAN": 0.6, "PBEsol": 1.1, "LDA": 1.4, "HSE06": 0.3, "methods_agree_on_the_sign": "too close to tell"}, "the tetragonal (P4₂/nmc) phase's energy over the polar phase's, in meV per formula unit": {"r²SCAN+rVV10": -19.5, "r²SCAN": -20.5, "PBEsol": -21.2, "LDA": -21.2, "HSE06": -22.5, "methods_agree_on_the_sign": "yes"}, "the polar phase's gap, in eV": {"r²SCAN+rVV10": -0.6, "r²SCAN": -0.57, "PBEsol": -0.52, "LDA": -0.57, "HSE06": -0.67, "methods_agree_on_the_sign": "yes"}, "the polar phase's last filled and first empty levels, in eV": {"HSE06": [0.03, -0.64]}}, "phases": {"polar orthorhombic (Pca2₁)": {"search": "PET-MAD relaxed 91 starts, of which 91 kept this phase, and r²SCAN+rVV10 refined 12.", "r²SCAN+rVV10": {"a_b_c_A": [5.278, 5.067, 5.105], "volume_per_cation_site_A3": 34.13, "by_element": {"La": {"coordination": 6.3, "bond_A": 2.398, "bader_charge_e": 2.12}, "Zr": {"coordination": 6.6, "bond_A": 2.143, "bader_charge_e": 2.69}, "Sc": {"coordination": 6.7, "bond_A": 2.172, "bader_charge_e": 2.14}, "O": {"coordination": 3.4, "bond_A": 2.146, "bader_charge_e": -1.35}}, "mean_anion_shifts_from_fluorite_A": {"tetragonal_along_a": 0.349, "polar_along_c": 0.279, "antipolar_along_c": 0.276}, "rms_shift_from_the_pure_phase_A": 0.1}, "r²SCAN": {"a_b_c_A": [5.293, 5.079, 5.12]}, "PBEsol": {"a_b_c_A": [5.263, 5.057, 5.093]}, "LDA": {"a_b_c_A": [5.219, 5.022, 5.052]}, "gap_eV": {"r²SCAN+rVV10": 3.8, "r²SCAN": 3.83, "PBEsol": 3.35, "LDA": 3.33, "HSE06": 4.85}, "lowest_sites_found": [{"what": "anion vacancy", "bonded_sites": ["La", "Zr", "Zr"], "nearest_dopant_A": 2.0}]}, "monoclinic (P2₁/c)": {"search": "PET-MAD relaxed 91 starts, of which 91 kept this phase, and r²SCAN+rVV10 refined 13.", "r²SCAN+rVV10": {"a_b_c_A": [5.301, 5.138, 5.242], "angles_deg": [90.0, 90.0, 98.9], "volume_per_cation_site_A3": 35.26, "by_element": {"La": {"coordination": 5.8, "bond_A": 2.364, "bader_charge_e": 2.13}, "Zr": {"coordination": 6.6, "bond_A": 2.139, "bader_charge_e": 2.68}, "Sc": {"coordination": 6.6, "bond_A": 2.16, "bader_charge_e": 2.13}, "O": {"coordination": 3.4, "bond_A": 2.144, "bader_charge_e": -1.34}}}, "r²SCAN": {"a_b_c_A": [5.339, 5.164, 5.237], "angles_deg": [90.0, 90.0, 99.2]}, "PBEsol": {"a_b_c_A": [5.305, 5.14, 5.221], "angles_deg": [90.0, 90.0, 99.4]}, "LDA": {"a_b_c_A": [5.249, 5.096, 5.191], "angles_deg": [90.0, 90.0, 99.3]}, "gap_eV": {"r²SCAN+rVV10": 3.87, "r²SCAN": 3.92, "PBEsol": 3.41, "LDA": 3.37, "HSE06": 4.9}, "last_filled_and_first_empty_levels'_shifts_from_the_polar_phase_eV": {"HSE06": [0.01, 0.06]}, "lowest_sites_found": [{"what": "anion vacancy", "bonded_sites": ["La", "Zr", "Zr"], "nearest_dopant_A": 2.1}]}, "antipolar orthorhombic (Pbca)": {"search": "PET-MAD relaxed 91 starts, of which 91 kept this phase, and r²SCAN+rVV10 refined 9.", "r²SCAN+rVV10": {"a_b_c_A": [5.269, 5.039, 5.107], "volume_per_cation_site_A3": 33.9, "by_element": {"La": {"coordination": 6.3, "bond_A": 2.403, "bader_charge_e": 2.12}, "Zr": {"coordination": 6.7, "bond_A": 2.146, "bader_charge_e": 2.69}, "Sc": {"coordination": 6.7, "bond_A": 2.171, "bader_charge_e": 2.14}, "O": {"coordination": 3.4, "bond_A": 2.147, "bader_charge_e": -1.35}}}, "r²SCAN": {"a_b_c_A": [5.279, 5.053, 5.122]}, "PBEsol": {"a_b_c_A": [5.255, 5.03, 5.095]}, "LDA": {"a_b_c_A": [5.217, 4.993, 5.054]}, "gap_eV": {"r²SCAN+rVV10": 3.98, "r²SCAN": 4.03, "PBEsol": 3.52, "LDA": 3.49, "HSE06": 5.03}, "last_filled_and_first_empty_levels'_shifts_from_the_polar_phase_eV": {"HSE06": [-0.08, 0.1]}, "lowest_sites_found": [{"what": "anion vacancy", "bonded_sites": ["La", "Zr", "Zr"], "nearest_dopant_A": 2.0}]}, "tetragonal (P4₂/nmc)": {"search": "PET-MAD relaxed 107 starts, of which 107 kept this phase, and r²SCAN+rVV10 refined 18.", "r²SCAN+rVV10": {"a_b_c_A": [5.197, 5.105, 5.102], "volume_per_cation_site_A3": 33.84, "by_element": {"La": {"coordination": 7.7, "bond_A": 2.435, "bader_charge_e": 2.15}, "Zr": {"coordination": 6.7, "bond_A": 2.154, "bader_charge_e": 2.69}, "Sc": {"coordination": 6.1, "bond_A": 2.142, "bader_charge_e": 2.12}, "O": {"coordination": 3.4, "bond_A": 2.157, "bader_charge_e": -1.35}}, "rms_shift_from_the_pure_phase_A": 0.16, "share_of_Hf_and_Zr_with_eight_bonds_of_those_that_vacancies_allow": 0.95}, "r²SCAN": {"a_b_c_A": [5.228, 5.12, 5.117]}, "PBEsol": {"a_b_c_A": [5.175, 5.092, 5.089]}, "LDA": {"a_b_c_A": [5.11, 5.052, 5.05]}, "gap_eV": {"r²SCAN+rVV10": 4.44, "r²SCAN": 4.48, "PBEsol": 3.89, "LDA": 3.86, "HSE06": 5.57}, "last_filled_and_first_empty_levels'_shifts_from_the_polar_phase_eV": {"HSE06": [-0.08, 0.63]}, "lowest_sites_found": [{"what": "anion vacancy", "bonded_sites": ["Sc", "Zr", "Zr", "Zr"], "nearest_dopant_A": 2.1}]}, "non-polar orthorhombic (Pbcn)": {"search": "PET-MAD relaxed 163 starts, of which 65 kept this phase, and r²SCAN+rVV10 refined 15.", "not_found": "In r²SCAN+rVV10 it relaxed to a structure nearer to the tetragonal phase. It ended 0.30 Å rms from the pure tetragonal phase, with 4 atoms over 0.7 Å from its sites, and 18% of the way to the antipolar phase. That end lies at +11.6 meV per formula unit from the polar phase."}}, "r²SCAN+rVV10_structure_of_the_polar_phase": {"cell_A": [[10.555, 0.0, 0.0], [0.0, 10.133, 0.0], [0.0, 0.0, 10.209]], "fractional_positions": {"La": "0.0029 0.9911 0.0009", "Zr": "0.0168 0.0100 0.4995; 0.9886 0.2450 0.2487; 0.9860 0.2446 0.7504; 0.0178 0.5141 0.0034; 0.0202 0.5050 0.4949; 0.9878 0.7367 0.2554; 0.9901 0.7321 0.7305; 0.2362 0.0096 0.2536; 0.2365 0.0104 0.7505; 0.2630 0.2423 0.0012; 0.2655 0.2422 0.4999; 0.2355 0.5079 0.7505; 0.2698 0.7402 0.0023; 0.2705 0.7416 0.4978; 0.5164 0.0112 0.0003; 0.5171 0.0115 0.4986; 0.4814 0.2445 0.2490; 0.4845 0.2420 0.7492; 0.5096 0.5060 0.0016; 0.5153 0.5092 0.5003; 0.4831 0.7403 0.2518; 0.4851 0.7433 0.7494; 0.7363 0.0134 0.2470; 0.7359 0.0121 0.7447; 0.7637 0.2474 0.0002; 0.7675 0.2421 0.4986; 0.7350 0.5060 0.2537; 0.7347 0.5094 0.7521; 0.7469 0.7371 0.0113; 0.7645 0.7432 0.5014", "Sc": "0.2358 0.5085 0.2511", "O": "0.1359 0.1436 0.1288; 0.1173 0.1458 0.3767; 0.1345 0.1432 0.6241; 0.1208 0.1540 0.8718; 0.0671 0.4129 0.1767; 0.1837 0.4079 0.4308; 0.0679 0.4123 0.6781; 0.1845 0.4153 0.9307; 0.1306 0.6531 0.1227; 0.1197 0.6441 0.3758; 0.1360 0.6441 0.6215; 0.1123 0.6495 0.8720; 0.0733 0.9075 0.2080; 0.1884 0.9142 0.4441; 0.0615 0.9135 0.6960; 0.1944 0.9046 0.9275; 0.3861 0.1042 0.1249; 0.3681 0.1075 0.3765; 0.3860 0.1067 0.6257; 0.3667 0.1065 0.8760; 0.3190 0.3406 0.1784; 0.4355 0.3401 0.4324; 0.3173 0.3415 0.6806; 0.4333 0.3400 0.9283; 0.3857 0.6085 0.1251; 0.3699 0.6066 0.3755; 0.3851 0.6068 0.6258; 0.3647 0.6076 0.8749; 0.3224 0.8435 0.1805; 0.4357 0.8435 0.4283; 0.3188 0.8408 0.6805; 0.4443 0.8405 0.9302; 0.6326 0.1452 0.1239; 0.6185 0.1438 0.3727; 0.6342 0.1469 0.6229; 0.6139 0.1426 0.8742; 0.5683 0.4082 0.1791; 0.6833 0.4098 0.4308; 0.5686 0.4124 0.6834; 0.6843 0.4163 0.9314; 0.6298 0.6399 0.1321; 0.6172 0.6455 0.3792; 0.6361 0.6452 0.6294; 0.6111 0.6429 0.8792; 0.5795 0.9017 0.1708; 0.6862 0.9096 0.4250; 0.5702 0.9102 0.6771; 0.7072 0.9122 0.9265; 0.8768 0.1200 0.1298; 0.8692 0.1042 0.3760; 0.8855 0.1088 0.6238; 0.8583 0.1224 0.8682; 0.8186 0.3464 0.1788; 0.9329 0.3413 0.4265; 0.8161 0.3442 0.6764; 0.9289 0.3562 0.9228; 0.8784 0.6082 0.1252; 0.8664 0.6078 0.3756; 0.8837 0.6008 0.6228; 0.8678 0.6461 0.8771; 0.8352 0.8532 0.1591; 0.9364 0.8363 0.4384; 0.8216 0.8427 0.6804"}}, "run_times": ["one phase's search with PET-MAD, and its r²SCAN+rVV10 relaxations in our DFT code, 20 runs (95 atoms): 371 to 3,307 s each on 8 vCPUs (AMD EPYC, AMD EPYC 9755, Intel Xeon, Intel Xeon 6975P-C).", "tighter r²SCAN+rVV10 relaxations of the phases in our DFT code, 12 runs (95 atoms): 58 to 94 s each on 8 vCPUs (AMD EPYC 9755, Intel Xeon 6975P-C, Intel Xeon Platinum 8488C).", "r²SCAN+rVV10 single points in our DFT code, with a search for lower electronic states and Bader charges (95 atoms): 1,615 s on 8 vCPUs (AMD EPYC 9755).", "the phases, bands and saddle relaxed again in r²SCAN, in our DFT code, with steps from PET-MAD (95 atoms): 2,074 s on 8 vCPUs (AMD EPYC 9755).", "tighter r²SCAN relaxations of the phases in our DFT code (95 atoms): 255 s on 8 vCPUs (AMD EPYC 9755).", "r²SCAN single points in our DFT code, with a search for lower electronic states (95 atoms): 611 s on 8 vCPUs (AMD EPYC 9755).", "the phases, bands and saddle relaxed again in PBEsol, in our DFT code, with steps from PET-MAD (95 atoms): 1,559 s on 8 vCPUs (AMD EPYC 9755).", "tighter PBEsol relaxations of the phases in our DFT code (95 atoms): 146 s on 8 vCPUs (AMD EPYC 9755).", "PBEsol single points in our DFT code, with a search for lower electronic states (95 atoms): 120 s on 8 vCPUs (AMD EPYC 9755).", "the phases, bands and saddle relaxed again in LDA, in our DFT code, with steps from PET-MAD (95 atoms): 1,362 s on 8 vCPUs (AMD EPYC 9755).", "tighter LDA relaxations of the phases in our DFT code (95 atoms): 173 s on 8 vCPUs (AMD EPYC 9755).", "LDA single points in our DFT code, with a search for lower electronic states (95 atoms): 151 s on 8 vCPUs (AMD EPYC 9755).", "HSE06 single points in our DFT code, with a search for lower electronic states (95 atoms): 58 s on one H100.", "r²SCAN+rVV10 single points in our DFT code, with a search for lower electronic states, 2 runs (95 atoms): 240 to 263 s each on 8 vCPUs (AMD EPYC 9755, Intel Xeon 6975P-C)."]}